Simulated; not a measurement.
{"formula": "Sc2Mn3Si", "space_group": "C2", "property": "plasma frequency and Fermi velocity", "method": {"name": "r²SCAN", "program": "The DFT code and BoltzTraP2 26.3.1", "known_error": "In our tests on 28 metals, its plasma frequencies missed the measured ones by 13% in the median and were mostly too high, most of all in the magnets Fe and FeSn, at 1.7 and 2.6 times the measured."}, "notes": ["BoltzTraP2 interpolated the bands from 775 irreducible k-points. The sums over the Fermi surface are at 300 K, without spin–orbit coupling. The plasma frequency is Drude's, unscreened. All electrons are taken to have one mean free path λ, which isn't calculated. Correlations that make electrons heavier are left out.", "These are the figures of the magnetic order that is given, and can change much with that order.", "The remaining notes are on the crystal's structure and ground state.", "r²SCAN can give a metal moments that are too large, or that the real one lacks, and can choose the wrong order.", "r²SCAN's large moments on Mn made several metals' volumes over 5% too large in our tests."], "caution": "The crystal's structure or ground state is in some doubt; see the notes after the results.", "structure": {"cell": {"a": 8.892, "b": 5.205, "c": 5.138, "beta": 123.96}, "sites": [["Sc", "4c", 0.1264, 0, 0.881], ["Mn", "2a", 0, 0.4995, 0], ["Mn", "4c", 0.2466, 0.2713, 0.4968], ["Si", "2b", 0, 0.5335, 0.5]], "relaxed_in": "r²SCAN", "starting_structure": "a calculated one from the Alexandria database"}, "values": {"plasma_frequency_eV": 1.42, "rms_fermi_velocity_1e5_m_per_s": 1.27, "resistivity_times_mean_free_path_1e-16_ohm_m2": 36.1, "lowest_plasma_frequency_eV": 0.91, "highest_plasma_frequency_eV": 1.84, "resistivity_times_mean_free_path_along_best_axis_1e-16_ohm_m2": 24.1, "resistivity_times_mean_free_path_along_worst_axis_1e-16_ohm_m2": 67.9}, "ground_state": {"method": "r²SCAN", "program": "dft", "energy_above_hull_meV_per_atom": 47, "magnetic_order": "antiferromagnetic"}, "notes_on_the_results": {"notes": ["The plasma frequency is 1.84 eV at 7° from a, 1.35 along b and 0.91 at 7° from the normal to the ab plane, with a root mean square of 1.42. On their own k-mesh, these sums have 0.78 states per eV and atom at the Fermi level.", "The resistivity times λ is 24.1 × 10⁻¹⁶ Ω m² at 9° from a, 37.1 along b and 67.9 at 9° from the normal to the ab plane, with a harmonic mean of 36.1.", "The remaining notes are on the crystal's structure and ground state.", "The crystal's relaxation began in space group R-3m with 6 atoms in the primitive cell, and didn't keep that symmetry.", "Another structure of this formula, one from the Materials Project in space group P6_3/mmc, lies 8 meV per atom below the crystal.", "A non-collinear magnetic order, of which none was calculated, is likely to be lower.", "Against the structure on which the magnetic orders were first compared, the lowest one's relaxation strains the crystal by up to 2.3% and shifts atoms by up to 0.11 Å."]}, "run_times": {"this_property": ["r²SCAN single point with band energies, 6 runs (12 atoms, 512 k-points, spin-polarised): from 39 s (bands at 115 k-points) to 78 s (bands at 320 k-points) on 16 vCPUs, summing to 6.9 min.", "BoltzTraP2, band interpolation and Boltzmann transport, 3 runs (12 atoms, 18 bands): from 5 s (115 irreducible k-points) to 10 s (775 irreducible k-points) on 4 vCPUs (AMD EPYC), summing to 21 s.", "Together these used 1.9 vCPU-hours."]}}